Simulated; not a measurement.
{"formula": "SnP2S6", "space_group": "R3", "property": "one free layer's structure and bands, and the energy to peel it off the crystal", "method": {"name": "r²SCAN+rVV10, with HSE06 for the gap that is marked so", "program": "dft", "known_error": "In our tests its exfoliation energies lay within the wide scatter of measurements for three crystals and 35% under the one measurement for a fourth, the gaps of 11 monolayers were on average a fifth narrower than tunnelling spectra give on a substrate (which itself narrows them), and the ionisation energies of three dichalcogenides were within 0.15 eV of the usual values on a substrate, so that with the narrow gaps their affinities came out 0.4 to 0.6 eV too large, while wide-gap BN's ionisation energy was 1.5 eV too small. Those tests were all without HSE06."}, "notes": ["The layer's other figures leave out spin–orbit coupling.", "The shortest contact between the crystal's layers is S–S.", "The layer was relaxed with about 14 Å of vacuum between its images, keeping its symmetry, and wasn't tested for distortions or unstable vibrations. Its cell is converged to about 0.3% by its stress, with any steps made between relaxations in fixed cells.", "The space group and the ground state are the bulk crystal's, as are the sizes of the errors in the later notes, though their warnings about the method hold for the layer too.", "The remaining notes are on the crystal's structure and ground state.", "The gap in r²SCAN+rVV10 is typically 20 to 30% too narrow, by our tests."], "caution": "Some of these results are doubtful; see the notes after them.", "values": {"exfoliation_energy_meV_per_Å2": 15.9, "exfoliation_energy_meV_per_atom": 55, "layer_band_gap_eV": 1.75, "layer_gap_is_direct": null, "layer_least_direct_gap_eV": 1.75, "layer_least_direct_gap_at": "K", "layer_band_gap_hse06_eV": 2.34, "layer_band_gap_with_spin_orbit_eV": 1.74, "layer_ionisation_energy_eV": 6.52, "layer_electron_affinity_eV": 4.78, "layer_magnetic_order": "none", "layer_thickness_between_outermost_nuclei_Å": 3.31, "layer_strain_when_freed_percent": 0.2, "layer_spacing_in_the_crystal_Å": 6.49, "shortest_contact_between_layers_Å": 3.75}, "structure": {"free_layer": {"layer_group_in_its_standard_setting": "p312", "cell": {"a": 6.029, "b": 6.029, "gamma": 120.0}, "columns": ["element", "x", "y", "height_Å"], "atoms": [["Sn", 0.0, 0.0, 0.0], ["P", 0.3333, 0.6667, -1.107], ["P", 0.3333, 0.6667, 1.107], ["S", 0.015, 0.6768, -1.655], ["S", 0.3232, 0.3382, -1.655], ["S", 0.6619, 0.985, -1.655], ["S", 0.015, 0.3382, 1.655], ["S", 0.3232, 0.985, 1.655], ["S", 0.6619, 0.6768, 1.655]], "relaxed_in": "r²SCAN+rVV10"}, "bulk_crystal": {"cell": {"a": 6.017, "c": 19.484}, "sites": [["Sn", "3a", 0, 0, 0], ["P", "3a", 0, 0, 0.2757], ["P", "3a", 0, 0, 0.3896], ["S", "9b", 0.0122, 0.3393, 0.0845], ["S", "9b", 0.0132, 0.676, 0.9148]], "relaxed_in": "r²SCAN+rVV10", "starting_structure": "a calculated one from the Materials Project"}}, "ground_state": {"method": "r²SCAN+rVV10", "program": "dft", "energy_above_hull_meV_per_atom": 0, "magnetic_order": "none"}, "notes_on_the_results": {"notes": ["The layer's gap comes out indirect, with its valence top at K and its conduction bottom at Γ, but by under 0.1 eV, too little for the method to settle.", "In HSE06, by the DFT code, at the same positions and without spin–orbit coupling, the layer's gap is 2.34 eV, direct or nearly so. The crystal's gap in HSE06 is 2.16 eV.", "In the DFT code's r²SCAN+rVV10, the layer's gap is 1.74 eV with spin–orbit coupling and 1.75 eV without."]}, "run_times": {"this_property": ["r²SCAN+rVV10 single point, 9 runs (9 atoms): from 6 s (16 k-points, cell with vacuum) to 14 s (80 k-points) on 4 vCPUs (AMD EPYC), summing to 95 s.", "r²SCAN+rVV10 relaxation in a fixed cell, 3 runs (9 atoms, 16 k-points, cell with vacuum): from 9 s (5 steps) to 15 s (4 steps) on 4 vCPUs (AMD EPYC), summing to 38 s.", "r²SCAN+rVV10 single point with band energies, 4 runs (9 atoms, 16 k-points, cell with vacuum): from 10 s (bands at 17 k-points) to 16 s (bands at 18 k-points) on 4 vCPUs (AMD EPYC), summing to 56 s.", "HSE06 single point with band energies, 2 runs (9 atoms): 21 s (4×4×4 k-mesh, bands at 4 k-points) and 28 s (32 k-points, bands at 2 k-points, cell with vacuum) on 16 vCPUs (AMD EPYC).", "r²SCAN+rVV10+SOC single point with band energies (9 atoms, 12 k-points, bands at 9 k-points, cell with vacuum): 11 s on 16 vCPUs (AMD EPYC).", "Together these used 29 vCPU-minutes."]}}